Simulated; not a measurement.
{"formula": "Ho(C2O4)F·4H2O", "space_group": "C2/c", "property": "refractive index and optical absorption", "method": {"name": "r²SCAN+rVV10 by independent particles, moved to HSE06's gap, without excitons, local fields, phonons or spin–orbit coupling", "program": "our DFT code"}, "notes": ["The 4f electrons of Ho are held in the core, so every transition from or to them is missing, and the real crystal can absorb light below these onsets.", "Coordinates of k are in the reciprocal axes of the conventional cell.", "The remaining notes are on the crystal's structure and ground state.", "Ho is calculated as trivalent, with its 4f electrons held in the core, so their moment and levels are left out. Its PAW file is pslibrary's, regenerated with an added f projector that was set by agreement with VASP.", "The gap in r²SCAN+rVV10 is usually too narrow, but the 4f levels that are left out, above all Pr's and Tb's, can really lie inside a wide gap, and make the real one narrower still."], "caution": "The crystal's structure or ground state is in some doubt; see the notes after the results.", "values": {"refractive_index_at_long_wavelengths": 1.5, "electronic_permittivity": 2.25, "refractive_index_at_589_nm": 1.51, "refractive_index_at_589_nm_by_polarisation": {"at 30° from c": 1.46, "along b": 1.53, "at 12° from a": 1.55}, "birefringence_at_long_wavelengths": 0.079, "birefringence_at_589_nm": 0.083, "abbe_number": 61, "onset_of_direct_absorption_at_1_per_μm_eV": 5.8, "onset_above_band_gap_eV": 0.1, "onset_of_direct_absorption_at_10_per_μm_eV": 6.54, "direct_absorption_at_589_nm_per_μm": 0, "efficiency_of_an_ideal_solar_cell_0.5_μm_thick_by_direct_absorption_percent": 0.0}, "structure": {"cell": {"a": 12.103, "b": 11.33, "c": 8.167, "beta": 132.26}, "sites": [["Ho", "4e", 0, 0.0629, 0.25], ["H", "8f", 0.0214, 0.3169, 0.9905], ["H", "8f", 0.1142, 0.245, 0.9626], ["H", "8f", 0.2183, 0.0905, 0.1191], ["H", "8f", 0.2322, 0.3982, 0.0186], ["C", "8f", 0.2148, 0.2783, 0.5416], ["O", "8f", 0.1079, 0.3228, 1.0054], ["O", "8f", 0.1012, 0.2291, 0.4862], ["O", "8f", 0.1827, 0.0856, 0.9705], ["O", "8f", 0.2229, 0.1304, 0.3431], ["F", "4a", 0, 0, 0]], "relaxed_in": "r²SCAN+rVV10", "starting_structure": "a calculated one from the Materials Project"}, "ground_state": {"method": "r²SCAN+rVV10", "program": "our DFT code", "energy_above_hull_meV_per_atom": 43, "magnetic_order_without_4f_moments": "none"}, "notes_on_the_results": {"notes": ["Every transition is moved up by 1.38 eV, which makes the least direct gap 5.75 eV, as in HSE06. The band gap in HSE06 is 5.70 eV, and without phonons nothing is absorbed between the two.", "The transition across r²SCAN+rVV10's least direct gap, at the zone-boundary point k = (0.5, 0.5, −0.5), is forbidden or nearly so: its Kane energy 2|p|²/m is under 0.01 eV. The first transition at that point whose mean Kane energy is 1 eV or more lies 0.99 eV higher.", "Some polarisation reaches 1 per μm at 5.79 eV, and at 6.08 eV all of them do, a spread of 0.29 eV. The first polarisation lies along b and the last perpendicular to the ab plane, 90° apart. In between, the strongest absorption falls back to 0.21 per μm, at 5.97 eV.", "Up to 13 eV, the mean ε₂, smoothed, has peaks of 1.5 at 6.8 eV, 0.78 at 7.5 eV, 2.0 at 9.6 eV and 1.9 at 10.4 eV.", "The onsets share the error of HSE06's gap. In our tests on crystals other than halides to which it gave 4 to 6 eV, HSE06 missed 14 measured band gaps by 0.4 eV on average, nearly always too narrow, and 28 edges of absorption by as much, either way.", "The remaining notes are on the crystal's structure and ground state.", "The crystal's relaxation moved far from the starting structure."], "on_the_method": {"known_error": "We have no test with 4f electrons held in the core, and in our tests on 54 other crystals with direct gaps over 1.2 eV, it missed the refractive index measured below the gap by 3% on average."}}, "run_times": {"this_property": ["Our DFT code, HSE06 single point with band energies (40 atoms, 16 k-points, bands at 5 k-points): 3.5 min on 16 vCPUs (AMD EPYC).", "Our DFT code, r²SCAN+rVV10 single point with independent-particle optics, 2 runs (40 atoms, 48 k-points): 25 s (1 k-point for the optics, 72 empty bands) and 2.5 min (109 empty bands) on 16 vCPUs (AMD EPYC).", "Together these used 1.7 vCPU-hours."]}}